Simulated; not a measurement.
{"formula": "MgMnTi2O6", "space_group": "R3", "property": "band gap", "method": {"name": "HSE06, without phonons or spin–orbit coupling", "program": "dft", "known_error": "In our tests on 44 magnetic insulators of 3d metals, HSE06 missed the measured gap, mostly an edge of absorption, by 0.7 eV on average, and was usually too wide."}, "notes": ["Whether the gap is direct is judged in the zone of the magnetic cell, which is twice as large as the crystal's primitive cell and folds its bands.", "Excitations within a partly filled d shell can absorb light far below this gap.", "The remaining notes are on the crystal's structure and ground state.", "r²SCAN+U can choose the wrong magnetic order, or give one to a crystal that really has none."], "structure": {"cell": {"a": 5.108, "c": 14.042}, "sites": [["Mg", "3a", 0, 0, 0], ["Mn", "3a", 0, 0, 0.2847], ["Ti", "3a", 0, 0, 0.4978], ["Ti", "3a", 0, 0, 0.7901], ["O", "9b", 0.0157, 0.6499, 0.067], ["O", "9b", 0.0511, 0.3511, 0.5579]], "relaxed_in": "r²SCAN+U (U = 1.7 eV on Mn and 1.4 eV on Ti)", "starting_structure": "a calculated one from the Materials Project"}, "values": {"band_gap_eV": 3.51, "gap_type": "indirect", "least_direct_gap_eV": 3.54, "sizes_of_the_largest_moments_within_atomic_spheres_μB": {"Mn": 4.16}}, "ground_state": {"method": "r²SCAN+U", "program": "dft", "energy_above_hull_meV_per_atom": 3, "band_gap_eV": 2.56, "magnetic_order": "antiferromagnetic"}, "run_times": {"this_property": ["HSE06 single point with band energies (20 atoms, 32 k-points, bands at 4 k-points, spin-polarised): 52 s on 16 vCPUs (AMD EPYC)."]}}